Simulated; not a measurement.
{"property": "core-level binding energies and their shifts (XPS)", "surface": "Ru(0001), with a quarter layer of O in hcp hollows (2×2)", "species": "hexyne (3-hexyne), adsorbed whole. 2 of its C are each bonded to 2 Ru of the surface; 2 of its H are each bonded to 1 Ru of the surface.", "structure_from": "r²SCAN+rVV10 in our DFT code relaxed it, after a search with a learned potential. It's the lowest structure found in which the adsorbate stays whole, and its reactions, which may lead lower, weren't searched for. In that functional it lies at -3.28 eV from the clean slab and the free adsorbate.", "series": ["Core levels after adsorption of hexyne on metals with adsorbed O, changing the metal, with its usual cover of O", "Core levels after adsorption of hexyne on the metals, nitrides and oxides that meet in selective deposition, changing the surface", "Core levels after adsorption of hexyne on Ru(0001), changing how the surface is ended"], "slab": "The slab was cut from the bulk crystal, with 4 atomic layers. The lowest 2 are held at the bulk's places. Here its cell has 64 Ru, 4 O, 6 C and 10 H in all, on 1.01 nm², which makes 0.99 of the added species per nm².", "definition": "A binding energy is the energy that takes one electron out of that atom's core shell, with the other electrons relaxed and the nuclei held, as in the main line of an X-ray photoelectron spectrum (XPS). It counts from the Fermi level. For a shift from a gas, the clean face's work function is added. A shift is this line less the other, so that a positive one is a higher binding energy. Its initial-state part is the change in the depth of the shell's Kohn–Sham level without a hole, and its final-state part is the rest, which is negative where the hole is better screened. Satellites, multiplets and vibrations are left out.", "method": "Plane-wave PAW DFT in VASP 6.6.1, in r²SCAN, RPBE and PBEsol, all on that one structure, with a cutoff of 450 eV, real-space projectors, Gaussian smearing of 0.15 eV, a shifted 3×3 mesh, and the Coulomb kernel cut off across the vacuum. The PAW files are Ru, O, C and H. Each energy is the difference of two self-consistent total energies, with and without the hole (ΔSCF). The hole is spherical and has no spin, and the rest of the core is frozen. The runs have no spin. The electron goes to the Fermi level. Our own classical correction, for a charge and its mirror image with the calculated dipole, takes out the repulsion of the hole's periodic images. Charges are Bader's, from critic2, and count the hole's own. They're only a rough guide to a shift, since a hole makes its atom's basin swell, and the border between two atoms of one element moves easily. So a species' gain of Bader electrons overstates what the hole draws from the slab, most of all where its atom is bonded to the surface. A bond here is a distance within about 0.4 Å of the sum of two covalent radii.", "scale": "The calculation gives only differences, so each functional is made to match one measured line of each element, which no shift depends on: C 1s at 290.84 eV in CH4 gas (as given by Wang and Chong, 2025); Ru 3d5/2 at 280 eV from the Fermi level in ruthenium (as given by the X-Ray Data Booklet).", "known_errors": "Our lab check was on faces of metals, clean and with atoms or small molecules. r²SCAN missed 19 measured shifts of the substrate's own top atoms by 0.07 eV on average, or 20% of their mean size (RPBE by 0.06 eV and PBEsol by 0.06 eV), and by 0.1 at most, and had the right sign in 15 of the 15 of 0.2 eV or more. It missed 34 binding energies by 0.20 eV on average, or 0.05% (RPBE by 0.26 eV and PBEsol by 0.27 eV), and by 0.7 at most. In a change of those from one species or surface to another it missed by 0.29 eV, or 23% of the changes' mean size. That met our own marks. It had no case like this one, with such a species on this sort of substrate, so these values' errors may be larger. On the molecules by which we chose the PAW files, r²SCAN's shifts differed on average from those of all-electron PySCF, whose whole core relaxes, by 0.05 eV for C (1%; 10 molecules; 0.03 eV in the final-state part alone) and 0.34 eV for Ru (5%; 3 molecules; 0.07 eV in the final-state part alone). In tests on Al, Cu or Ru, a line moved by 0.02 eV on average and 0.07 at most with the holes twice as far apart, at the same coverage (6 holes, in PBEsol); by 0.01 eV on average and 0.02 at most with a finer k-mesh (6 holes, in PBEsol); by 0.04 eV on average and 0.14 at most with a cutoff of 600 eV and exact projectors (6 holes, in r²SCAN). At the top of a tall species the holes' distance moved one by 0.11 eV. No thicker slab of a metal was tested. No shift of a surface species from a free molecule was checked against measurements, and such a one also has the error of the face's vacuum level. The lines are for this coverage, and include the field of the species in the other cells. In three PBEsol tests outside metals, a quarter of the coverage moved a line by 0.14 to 0.37 eV, or 14 to 27% of the species' change to the vacuum level. A line also depends on its structure: bonds 0.02 Å shorter moved one molecule's Hf 4f by 0.22 eV.", "substrate": {"about": "Its own lines are of a hole in a supercell of 96 atoms of the bulk crystal, at the slab's calculated lattice. The scales' crystals have lattices of their own, so even a pure metal's line can differ a little from the one that sets its scale.", "binding_energy_eV": {"Ru 3d5/2": {"r²SCAN": 279.99, "RPBE": 280.0, "PBEsol": 279.99}}, "clean_face's_work_function_eV": {"r²SCAN": 5.21, "RPBE": 5.02, "PBEsol": 5.3}, "work_function_with_the_species_in_r²SCAN_eV": 4.14}, "lines": [{"line": "C 1s", "atom": "C1", "which_is": "C in hexyne, bonded to 2 C, and to 2 Ru of the surface", "atoms_like_it_with_itself": 2, "bond_lengths_ang": {"C": [1.38, 1.5], "surface Ru": [2.06, 2.2]}, "height_over_the_clean_face's_outermost_heavy_atom_ang": 0.6, "binding_energy_eV": {"r²SCAN": 283.54, "RPBE": 283.61, "PBEsol": 283.8}, "shifts": [{"from": "free hexyne's C bonded to 2 C", "eV": {"r²SCAN": -1.05, "RPBE": -1.07, "PBEsol": -0.83}, "initial-state_part_in_r²SCAN_eV": 2.46, "final-state_part_in_r²SCAN_eV": -3.51}], "in_r²SCAN": {"bader_charge_without_and_with_the_hole_e": [-0.26, -1.15], "species'_gain_of_bader_electrons_with_the_hole": 1.0, "correction_for_the_hole's_images_already_included_eV": 0.0}}, {"line": "C 1s", "atom": "C2", "which_is": "C in hexyne, bonded to 3 H and C", "atoms_like_it_with_itself": 2, "bond_lengths_ang": {"H": [1.09, 1.09, 1.12], "C": [1.52]}, "height_over_the_clean_face's_outermost_heavy_atom_ang": 1.6, "binding_energy_eV": {"r²SCAN": 284.36, "RPBE": 284.36, "PBEsol": 284.32}, "shifts": [{"from": "free hexyne's C bonded to 3 H and C", "eV": {"r²SCAN": -1.02, "RPBE": -1.16, "PBEsol": -0.99}, "initial-state_part_in_r²SCAN_eV": 1.59, "final-state_part_in_r²SCAN_eV": -2.61}], "in_r²SCAN": {"bader_charge_without_and_with_the_hole_e": [-0.01, -1.11], "species'_gain_of_bader_electrons_with_the_hole": 0.51, "correction_for_the_hole's_images_already_included_eV": -0.05}}, {"line": "C 1s", "atom": "C3", "which_is": "C in hexyne, bonded to 2 H and 2 C", "atoms_like_it_with_itself": 2, "bond_lengths_ang": {"H": [1.09, 1.09], "C": [1.5, 1.52]}, "height_over_the_clean_face's_outermost_heavy_atom_ang": 1.8, "binding_energy_eV": {"r²SCAN": 284.63, "RPBE": 284.67, "PBEsol": 284.67}, "shifts": [{"from": "free hexyne's C bonded to 2 H and 2 C", "eV": {"r²SCAN": -1.44, "RPBE": -1.51, "PBEsol": -1.31}, "initial-state_part_in_r²SCAN_eV": 0.89, "final-state_part_in_r²SCAN_eV": -2.33}], "in_r²SCAN": {"bader_charge_without_and_with_the_hole_e": [0.07, -1.09], "species'_gain_of_bader_electrons_with_the_hole": 0.63, "correction_for_the_hole's_images_already_included_eV": -0.07}}, {"line": "Ru 3d5/2", "atom": "Ru4", "which_is": "surface Ru bonded to O and 9 Ru, and to 2 C of the species", "atoms_like_it_with_itself": 1, "bond_lengths_ang": {"O": [2.04], "Ru": "2.60 to 2.84", "species C": [2.2, 2.21]}, "height_over_the_clean_face's_outermost_heavy_atom_ang": -1.0, "binding_energy_eV": {"r²SCAN": 280.26, "RPBE": 280.25, "PBEsol": 280.25}, "shifts": [{"from": "the substrate's own line", "eV": {"r²SCAN": 0.26, "RPBE": 0.26, "PBEsol": 0.25}, "initial-state_part_in_r²SCAN_eV": 0.23, "final-state_part_in_r²SCAN_eV": 0.03}], "in_r²SCAN": {"bader_charge_without_and_with_the_hole_e": [0.35, 0.03], "correction_for_the_hole's_images_already_included_eV": 0.0}}, {"line": "Ru 3d5/2", "atom": "Ru5", "which_is": "surface Ru bonded to H and 9 Ru", "atoms_like_it_with_itself": 2, "bond_lengths_ang": {"H": [2.04], "Ru": "2.56 to 2.73"}, "height_over_the_clean_face's_outermost_heavy_atom_ang": -1.2, "binding_energy_eV": {"r²SCAN": 279.53, "RPBE": 279.56, "PBEsol": 279.59}, "shifts": [{"from": "the substrate's own line", "eV": {"r²SCAN": -0.46, "RPBE": -0.44, "PBEsol": -0.4}, "initial-state_part_in_r²SCAN_eV": -0.41, "final-state_part_in_r²SCAN_eV": -0.05}], "in_r²SCAN": {"bader_charge_without_and_with_the_hole_e": [0.05, -0.23], "correction_for_the_hole's_images_already_included_eV": 0.0}}, {"line": "Ru 3d5/2", "atom": "Ru6", "which_is": "surface Ru bonded to O and 9 Ru, and to C of the species", "atoms_like_it_with_itself": 2, "bond_lengths_ang": {"O": [2.04], "Ru": "2.60 to 2.82", "species C": [2.06]}, "height_over_the_clean_face's_outermost_heavy_atom_ang": -1.1, "binding_energy_eV": {"r²SCAN": 280.11, "RPBE": 280.1, "PBEsol": 280.09}, "shifts": [{"from": "the substrate's own line", "eV": {"r²SCAN": 0.11, "RPBE": 0.11, "PBEsol": 0.1}, "initial-state_part_in_r²SCAN_eV": 0.11, "final-state_part_in_r²SCAN_eV": 0.0}], "in_r²SCAN": {"bader_charge_without_and_with_the_hole_e": [0.33, -0.01], "correction_for_the_hole's_images_already_included_eV": 0.0}}], "agreement_of_the_functionals": {"shifts_whose_sign_they_agree_on": 6, "shifts_whose_sign_they_disagree_on": 0, "their_mean_span": "0.11 eV, or 16% of the shifts' mean size"}, "clean_face's_top_atoms'_binding_energies_in_r²SCAN_eV": ["Ru bonded to O and 9 Ru, 1.1 Å deep: 280.10", "Ru bonded to 9 Ru, 1.2 Å deep: 279.49", "Ru bonded to 12 Ru, 3.2 Å deep: 280.20"], "structure": {"about": "In Å, with z along the outward normal. The atoms with lines are numbered, and the rest of the species and the slab's nearest atoms follow.", "cell_ang": [[10.788, 0.0, 0.0], [-5.394, 9.343, 0.0], [0.0, 0.0, 21.0]], "atoms": ["C1 0.00 0.00 0.00", "C2 0.25 2.34 0.93", "C3 -0.21 0.92 1.17", "Ru4 1.46 0.04 -1.65", "Ru5 2.89 -2.27 -1.85", "Ru6 0.17 -2.21 -1.71", "C 2.84 -2.16 0.93", "C 1.38 -1.84 1.17", "C 0.69 -1.20 0.00", "H 2.95 -2.90 0.09", "H 3.29 -2.70 1.77", "H 3.43 -1.27 0.74", "H 1.30 -1.19 2.05", "H 0.83 -2.76 1.40", "H -1.28 0.91 1.40", "H 0.31 0.52 2.05", "H 1.32 2.41 0.74", "H 0.01 3.00 1.77", "H -0.33 2.81 0.10", "Ru 0.17 2.44 -1.85", "O 0.17 -3.93 -0.61", "O 2.98 0.91 -0.59", "Ru -1.14 0.05 -1.71", "O 2.76 -8.44 -0.61", "Ru 2.86 -3.85 -3.87", "Ru 4.24 -1.47 -3.87", "Ru 1.48 -1.47 -3.85", "Ru -1.16 -1.48 -3.87", "Ru 0.17 0.82 -3.85", "Ru 4.13 -4.64 -1.80", "Ru 5.57 -2.17 -1.78", "Ru 4.30 0.04 -1.78", "Ru -2.53 -2.26 -1.87", "Ru 1.59 -4.66 -1.79", "Ru 0.17 -3.83 -3.94", "Ru 2.87 0.85 -3.91", "Ru -1.26 -4.64 -1.78", "Ru 2.88 2.50 -1.78", "O -5.23 -3.83 -0.65", "Ru 2.85 -6.85 -1.78", "Ru -3.79 -4.64 -1.78"]}, "run_times": ["the ground state of a slab in VASP, in PBEsol and then RPBE and then r²SCAN (84 atoms): 1,137 s on 16 vCPUs (AMD EPYC).", "a core hole of a slab in VASP, in PBEsol and then RPBE and then r²SCAN, 6 runs (84 atoms): 1,255 to 1,984 s each on 16 vCPUs (AMD EPYC)."]}